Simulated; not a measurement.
{"formula": "Ca3SbBO3", "space_group": "P6_3/mmc", "property": "point defect", "of": {"defect": "Tm on Ca's site", "site": ["Ca", "2b", 0, 0, 0.25]}, "method": {"name": "r²SCAN supercell at one k-point, searched from several starting structures in PBEsol, corrected for its size, and set against HSE06's band edges, with the 4f electrons of Tm held in the core, as many as Tm³⁺ has", "program": "VASP 6.6.1, with our DFT code for the band edges and the permittivity, and pydefect 0.10.1 for the correction", "known_error": "This sort of defect wasn't checked systematically, but donors' levels deeper than 0.1 eV were 0.4 eV from measured ones on average, and anion vacancies' 0.6 eV; any level at which the 4f shell of Tm gains or loses an electron is missing, and so is any charge that needs one; formation energies were 0.5 eV off for Schottky and Frenkel pairs, nearly all in halides, and a like calculation of neutral oxygen vacancies was 0.8 eV off."}, "notes": ["Charges from +1 to −1 were calculated, in a supercell of 64 atoms whose images lie 10.3 Å apart. There, at one mean-value k-point, away from Γ, VASP relaxed eleven defect structures with PBEsol, and then, with r²SCAN, the best at each charge that the defect held. A relaxation stops, often at its first step in the second functional, once it is predicted to gain under 4 meV more in the first or 8 meV in the second, and that gain is counted. One that runs out of steps may have up to 50 meV left. The size correction (after Kumagai and Oba) uses a static permittivity of 10.0 to 13.8 by axis. Of two sites it is on the one that is lowest at a charge of +1, by 0.00 eV in PBEsol. Its other charges were started only there, and on another site its levels may differ.", "The remaining notes are on the crystal's structure and ground state.", "The gap in r²SCAN is typically 20 to 30% too narrow, by our tests.", "With spin–orbit coupling a gap in r²SCAN is usually too narrow, so it needn't be nearer the real one than the gap without."], "caution": "Some of these results are doubtful; see the notes after them.", "structure": {"cell": {"a": 5.132, "c": 12.781}, "sites": [["Ca", "2b", 0, 0, 0.25], ["Ca", "4f", "1/3", "2/3", 0.6135], ["Sb", "2a", 0, 0, 0], ["B", "2c", "1/3", "2/3", 0.25], ["O", "6h", 0.4879, 0.9758, 0.25]], "relaxed_in": "r²SCAN", "starting_structure": "a calculated one, made by putting other elements into a structure from the Materials Project or the Crystallography Open Database and relaxing it with the learned potential PET-OMat"}, "values": {"host_band_gap_eV": 2.89, "stable_charges": [1, 0], "further_charges_may_be_stable": true, "transition_levels": [{"charges": "+1/0", "above_valence_band_eV": 2.54, "below_conduction_band_eV": 0.36, "kind": "electron localised at the defect"}], "formation_energy_with_fermi_level_at_valence_band_top_eV": {"+1": -0.55, "0": 1.98, "-1": 5.44}, "formation_energy_with_fermi_level_in_mid_gap_eV": 0.9, "growth_for_these_energies": {"favours_the_defect": "most", "chemical_potentials_from_elements_at_0_K_eV": {"Tm": -3.02, "Ca": -2.2}, "in_equilibrium_with": ["elemental Sb", "solid CaB₆ from the Materials Project", "solid CaSb (structure by analogy)", "solid Tm₂O₃ from the Materials Project"]}, "unpaired_electrons_outside_4f_shells": {"+1": 0, "0": 1}, "capture_of_a_carrier": {"charge_before": 0, "captures": "hole", "zero_phonon_line_eV": 2.54, "relaxation_energy_eV": 0.34, "mean_phonon_energy_meV": 53, "huang_rhys_factor": 6.3, "classical_barrier_to_nonradiative_capture_eV": 3.57, "emission_peak_if_radiative_eV": 2.2, "emission_width_at_300_K_eV": 0.36}}, "ground_state": {"method": "r²SCAN", "program": "our DFT code", "energy_above_hull_meV_per_atom": 0, "magnetic_order": "none"}, "notes_on_the_results": {"notes": ["Aligned by the mean electrostatic potential, HSE06's valence-band top lies 0.21 eV below r²SCAN's, and its conduction-band bottom 0.16 eV above r²SCAN's, whose gap is 2.53 eV with the supercell's settings. These values leave out spin–orbit coupling, which narrows the ground state's gap by 0.16 eV. Unless it is said below, a deep level stays put while those edges move, so its depth changes by that edge's shift.", "At the level (+1/0) the electron is localised on a single Tm (one with 6 O and 2 Sb neighbours). Its energy is taken from the orbital that it fills, in the distorted cell with that orbital empty, since r²SCAN would spread it out, and moves with the conduction-band bottom from r²SCAN to HSE06. It isn't known whether the defect can turn negative, since no starting structure put a second electron into the first one's distortion.", "At a charge of +1, it has 6 O at 2.46 to 2.50 Å, 3 B at 2.92 Å and 2 Sb at 3.12 Å, where Ca had 6 O at 2.57 Å, 3 B at 2.96 Å and 2 Sb at 3.20 Å. At a charge of 0 the defect has the localised electron. 61% of its orbital is on one Tm. The Tm's 6 bonds to O, of 2.46 to 2.50 Å, change by between −0.05 and +0.16 Å, and its 2 bonds to Sb, of 3.12 Å, lengthen by 0.02 Å.", "At a charge of 0 the defect can capture a hole from the valence-band top, which frees 2.54 eV. The atoms then move, by 1.6 amu^½ Å in mass-weighted distance, and give 0.34 eV to phonons, so the emission peaks at 2.20 eV. Of that relaxation, 0.17 eV is the correction for the cell's size, mostly for the ions' polarisation beyond it. The motion and its forces are only those within the cell. By the forces that set off that motion, the phonons' mean energy is 53 meV, and so the Huang–Rhys factor is 6.3. That makes the band 0.32 eV wide at half its height in the cold, and 0.36 eV at 300 K. The two states' parabolas cross 3.6 eV up, which is the classical barrier to capture without light. Any error in HSE06's gap passes into these energies. Stiff modes rule the phonons' mean energy, so the Huang–Rhys factor is a lower bound. This isn't the light of a transition within Tm's own d or f shells, which wasn't calculated. The hole is taken from its band's edge, though by this method it first traps itself in this crystal, by perhaps 0.22 eV, which would lower the zero-phonon line by as much. In our tests in GaN, this method's emission peaks were 0.15 to 0.9 eV too low.", "The 4f electrons of Tm are held in the core, so any band edge, level or trapping that they would bring is left out. At a charge of −1 the extra electrons spread widely from each of the search's usual starting structures that settled in PBEsol, whose conduction band lies too low. So four distorted starting structures were relaxed again at a k-point where that band lies 0.20 eV higher. None gave a settled structure with those electrons localised in the gap. A DX centre isn't ruled out.", "O₂ is taken as no richer than at 1000 K and 1 bar, and all else is at 0 K. With the Fermi level less than 0.55 eV above the valence-band top its energy is below zero, so it would form until it had pushed the Fermi level back.", "At a charge of −1, where it isn't stable, the last carriers may be the band's own, which only so small a cell holds near the defect. Only the nearest neighbours are listed, so longer bonds may be left out. HSE06 often makes so wide a gap too narrow, by a few tenths of an eV or, in the widest, by over 2 eV, so levels may lie further from one edge or both than is given, and one just inside the true gap may be missed. The edges' error also passes into the formation energies of charged states, and of those with a shallow or localised carrier."]}, "run_times": {"this_property": ["Our DFT code, r²SCAN single point (16 atoms, 50 k-points): 10 s on 4 vCPUs (Intel Xeon).", "Our DFT code, HSE06 single point with band energies (16 atoms, 50 k-points, bands at 1 k-point): 49 s on 16 vCPUs (Intel Xeon).", "Our DFT code, r²SCAN single point with band energies (16 atoms, 108 k-points, bands at 4 k-points): 16 s on 4 vCPUs (Intel Xeon).", "Our DFT code, r²SCAN DFPT Γ-point phonons, permittivity and Born charges with their ground state (16 atoms, 81 k-points, further k-points of its own for the field's response): 46 s on 16 vCPUs (AMD EPYC).", "pydefect, finite-size charge corrections, 16 runs: 2 to 6 s each on 4 vCPUs (Intel Xeon), summing to 42 s.", "Its runs, timed or not, include those on the perfect crystal, and any on an element, but not those behind its hull of competing phases."]}}